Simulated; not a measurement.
{"formula": "Cs3Bi2I6Cl3", "space_group": "P-3m1", "property": "relaxed structure and ground state", "method": {"name": "PBE0", "program": "dft", "in_general": "The crystal is relaxed with density functional theory in a plane-wave PAW code, using PBE0, a hybrid functional with a quarter of exact exchange, with spin. DFT starts from a learned potential's guess (PET-MAD or PET-OMat) where that lies near the starting structure, and from the starting structure too where the guess goes far. A few collinear magnetic orders are tried wherever a moment survives, and the relaxation keeps the starting symmetry unless such an order lowers it. All this is at 0 K, for perfectly ordered crystals, without zero-point energy, spin–orbit coupling, a Hubbard U or long-range dispersion forces. Here r²SCAN relaxes each crystal first and searches its magnetic orders. PBE0 then relaxes it again on a coarser k-mesh, and its energy is corrected to the usual mesh by the change that r²SCAN shows between the two. In HSE06, where we tested it, that leaves an error of about 2 meV per atom in an insulator, and up to 20 in a metal. Where both functionals give a crystal no moments and a gap of over 0.15 eV, and r²SCAN shows that the coarser mesh displaces its structure, that is corrected in the same way.", "caveats": ["Here k is in the reciprocal axes of the conventional cell. PBE0 is meant for wide gaps. In our tests, those that it put under 5 eV were 0.5 eV too wide on average, though ZnO's and AgCl's were a little too narrow.", "Spin–orbit coupling, which is left out, may narrow this gap. In our tests on 266 insulators with bismuth, pooled over methods from PBE and r²SCAN to hybrids and G₀W₀, it took 0.45 eV off the gap in the median, and up to 1.7."]}, "values": {"volume_Å3_per_atom": 44.3, "density_g_per_cm3": 4.51, "formation_energy_eV_per_atom": -1.237, "band_gap_eV": 3.51, "least_direct_gap_eV": 3.54, "magnetic_order": "none"}, "structure": {"cell": {"a": 8.376, "c": 10.208}, "sites": [["Cs", "1a", 0, 0, 0], ["Cs", "2d", "1/3", "2/3", 0.3085], ["Bi", "2d", "1/3", "2/3", 0.8385], ["I", "6i", 0.1663, 0.8337, 0.6771], ["Cl", "3e", 0.5, 0, 0]], "relaxed_in": "PBE0", "starting_structure": "a calculated one, made by putting other elements into a structure from the Materials Project or the Crystallography Open Database and relaxing it with the learned potential PET-OMat", "before_relaxation": {"space_group": "P-3m1", "cell": {"a": 8.418, "c": 10.367}, "sites": [["Cs", "1a", 0, 0, 0], ["Cs", "2d", "1/3", "2/3", 0.3162], ["Bi", "2d", "1/3", "2/3", 0.8423], ["I", "6i", 0.1659, 0.8341, 0.679], ["Cl", "3e", 0.5, 0, 0]]}}, "notes_on_the_results": {"notes": ["Relaxed Cs₃Bi₂I₆Cl₃: space group P-3m1, 14 atoms in the primitive cell, 44.30 Å³ per atom, 4.51 g/cm³", "Neighbours: Cs1 has 6 I at 4.09 Å and 6 Cl at 4.19 Å [CsI₆Cl₆ cuboctahedron]. Cs2 has 3 Cl at 3.97 Å and 9 I (6 at 4.19 and 3 at 4.48 Å) [CsCl₃I₉ cuboctahedron]. Bi has 3 Cl at 2.93 Å and 3 I at 2.93 Å. I has 1 Bi at 2.93 Å and 4 Cs (1 at 4.09, 2 at 4.19 and 1 at 4.48 Å). Cl has 2 Bi at 2.93 Å (180° apart) and 4 Cs (2 at 3.97 and 2 at 4.19 Å).", "Formation energy: −1.237 eV per atom, from bcc Cs (space group Im-3m), rhombohedral Bi (space group R-3m), solid I₂ (space group Cmce) and Cl₂ molecules.", "Magnetism: no moments.", "r²SCAN had relaxed the crystal to 43.54 Å³ per atom.", "Band gap (PBE0): 3.51 eV, indirect, from a point near k = (0.11, 0.09, 0) to Γ. At their nearest, the two edges' k-points lie 0.15 Å⁻¹ apart. The least direct gap is 3.54 eV, at Γ. Spin–orbit coupling, which is left out, may narrow this gap. In our tests on 266 insulators with bismuth, pooled over methods from PBE and r²SCAN to hybrids and G₀W₀, it took 0.45 eV off the gap in the median, and up to 1.7. On this structure r²SCAN's gap is 2.49 eV, and its least direct gap is 2.51 eV. Here k is in the reciprocal axes of the conventional cell. PBE0 is meant for wide gaps. In our tests, those that it put under 5 eV were 0.5 eV too wide on average, though ZnO's and AgCl's were a little too narrow."]}, "run_times": {"this_calculation": ["The learned potential PET-MAD, first guess at the structure, which DFT may not use (14 atoms): 13 s on 4 vCPUs (Intel Xeon).", "r²SCAN single point, 3 runs (14 atoms): from 9 s (18 k-points) to 24 s (18 k-points, spin-polarised) on 4 vCPUs (AMD EPYC), summing to 49 s.", "r²SCAN relaxation (14 atoms, 18 k-points, 7 steps): 41 s on 4 vCPUs (Intel Xeon).", "r²SCAN relaxation (14 atoms, 100 k-points, 2 steps): 11 s on 16 vCPUs (AMD EPYC).", "PBE0 relaxation (14 atoms, 18 k-points, 7 steps): 4.4 min on 16 vCPUs (Intel Xeon).", "r²SCAN single point with band energies (14 atoms, 18 k-points, bands at 35 k-points): 22 s on 16 vCPUs (Intel Xeon).", "r²SCAN single point with band energies, 2 runs (14 atoms, 18 k-points): 13 s (bands at 21 k-points) and 14 s (bands at 23 k-points) on 4 vCPUs (AMD EPYC).", "PBE0 single point with band energies (14 atoms, 18 k-points, bands at 1 k-point): 41 s on 16 vCPUs (AMD EPYC).", "Together these used 98 vCPU-minutes."]}}